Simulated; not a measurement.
{"material": "amorphous SiO₂/largely crystalline HfO₂ with an oxide layer of 75% Zr and 25% Ga", "family": "dipole layers between amorphous silica and largely crystalline hafnia", "design": {"dopant": "Ga", "codopant": "Zr", "share": 75}, "added_cations_1e14_per_cm2": {"Ga": 1.81, "Zr": 5.44}, "method": "Learned potentials made this structure. NEP89 quenched the two films, and PET-MAD relaxed them, and then, with every mass set to 25 u, melted the middle of the stack at 5000 K, held it at 3200 K for 4.5 ps, cooled it to 1400 K in 9 ps and then to 100 K, and relaxed it. r²SCAN in our DFT code at 500 eV (PAW, Γ point, dipole correction) then relaxed it for up to 12 steps, towards 0.12 eV/Å. Atoms tagged 0 stayed where the potentials put them, and those tagged 2 moved as one body. The undoped stacks' and crystalline oxides' values were calculated beforehand in our DFT code, with the same PAW files. A threshold shift is the vacuum step of a blank, which is the same stack with a layer of HfO₂, less this stack's.", "check_against_measurements": {"summary": "This method missed its check against measured shifts twice. At first, against the stack with no layer, only three of La, Al, Y, Mg and Sc had the right sign, where four were asked. The blank was brought in after that, and Ti, Ta, Sr and three lanthanides were tried, the last with Y standing in for them in the melt. Differences between layers were then 0.32 V off (root mean square), where 0.25 was allowed and predicting no change gives 0.44. Against the blank, ten of the 11 shifts were too negative, and two of the three measured as positive weren't reproduced. The most negative shift was about twice the largest reported for it, and for the four new elements with negative measured shifts, differences were no better than predicting none. So the check supports a large change's direction, and not its size. Most measured doses are unknown, and two values are inferred from abstracts. The other elements, and the gap, thickness and energy, are unchecked.", "properties": {"threshold shift": {"bar": "missed, with differences between layers 0.32 V off, where 0.25 was allowed and predicting no change gives 0.44, and two of three measured positive shifts not reproduced", "least_change_taken_as_resolved": "0.75 V"}}}, "limits": "There is no silicon channel, gate metal or fixed charge, and the layer was put at the interface by hand. The potentials have no explicit long-range electrostatics. PET-MAD's energies favour large dipoles more than r²SCAN's do, so it probably exaggerates differences between layers. The slab's free faces can set its gap. The melt's height is fixed by an assumed volume for each oxide, which the added thickness mostly repeats.", "zero_of_the_shifts": "The blank only adds HfO₂ to HfO₂, which should shift nothing, yet its vacuum step lies 0.26 ± 0.05 V from that of the stack with no layer, for an unknown cause. So the zero of these shifts is unsure by about that much, and those from the blank were mostly more negative than the measured ones. This layer's mean shift is negative from the blank and positive from the stack with no layer, so the calculation doesn't show which way it moves a threshold.", "cells": 128, "threshold_shift_V": {"mean": -0.152, "standard_error": 0.068}, "added_thickness_angstrom": {"mean": 2.529, "standard_error": 0.025}, "slab_gap_r2SCAN_plus_HSE06_opening_eV": {"mean": 4.999, "standard_error": 0.043}, "energy_per_cation_from_crystalline_oxide_eV": {"mean": 0.383, "standard_error": 0.032}, "single_cells_shifts_V": [0.37, -0.79, 0.63, 0.58, -0.48, 0.63, -0.12, -0.61, -0.29, 0.29, -0.51, -0.37, -1.69, -0.28, 0.29, 0.08, -0.71, -0.63, 1.17, -0.94, -1.57, 0.44, 0.08, -1.84, -0.97, 0.22, -0.07, -0.05, -0.23, 0.01, 0.79, 0.05, -0.58, 0.14, 0.36, -1.62, -0.43, 1.02, -1.08, -0.18, 0.37, 2.63, -0.27, -0.31, 0.65, 0.71, -0.82, 1.04, -0.75, 0.5, 0.81, 0.92, -0.28, -0.38, 0.39, -0.11, -0.83, 0.6, -0.48, 0.25, -0.3, -0.75, 0.34, -0.08, -0.56, -0.86, -0.79, 2.08, -0.3, 0.44, 0.12, 0.65, 1.67, 0.87, -1.92, -1.48, 0.63, -0.54, -1.3, -0.96, -1.2, 0.02, 0.37, -0.32, -0.66, -1.35, -0.06, 0.33, -0.7, -0.15, 0.02, -1.1, -0.15, -0.9, 0.43, 1.03, -1.43, 0.0, -0.55, 0.1, -0.09, 0.04, 0.41, -1.08, 0.06, 0.78, 0.03, -0.04, -1.11, -1.17, -0.05, 0.22, -0.84, -0.19, 0.22, -1.09, -0.18, -1.22, -0.36, -0.94, 0.37, 0.24, -0.21, 0.31, -1.08, -0.19, 0.66, 0.63], "report": "Means over 128 cells, each ± its standard error. Learned potentials melted, quenched and relaxed them, and r²SCAN relaxed their middles further.\nThreshold shift from the blank: −0.15 ± 0.07 V. Single cells scatter by 0.77 V, with quartiles of −0.70, −0.12 and +0.36 V.\nThat is a dipole of −0.06 ± 0.02 D for each added cation, counted positive where the hafnia's side is positive.\nFrom the stack with no layer, the shift would be +0.11 ± 0.07 V. The check against measurements didn't settle which zero is better. The two zeros give opposite signs here.\nFormal ionic charges on the same atoms, with no electronic screening, would give −0.88 ± 0.27 V from the blank.\nIn 4 of the cells, HSE06 at fixed atoms moves the shift by −0.01 ± 0.03 V. That isn't included.\nNo measured shift was compared for Ga.\nNo measured shift was compared for Zr.\nGa: effective coordination number 4.1, with Ga–O bonds of 1.86 Å. Of its oxygens, 36% also bind Si and 52% Hf. Its depths have a standard deviation of 2.2 Å.\nZr: effective coordination number 5.0, with Zr–O bonds of 2.07 Å. Of its oxygens, 35% also bind Si and 57% Hf. Its depths have a standard deviation of 1.7 Å.\nAgainst the stack with no layer, Si–O–Si bridges change by −2.4 ± 0.2 a cell, and oxygens on just one Si by +4.9 ± 0.4. Against the blank, whose HfO₂ itself opens about two bridges, they change by −0.4 ± 0.2 and +0.8 ± 0.4.\nThickness added to the stack with no layer: +2.53 ± 0.02 Å. The melt was held 2.51 Å taller, by an assumed 34.5 Å³ for each added cation with its oxygen, so this thickness mostly repeats an input.\nGap of the whole slab: 5.00 ± 0.04 eV, against 5.09 in the blank. It is r²SCAN's mean of 3.93 eV, plus the 1.06 eV that HSE06 adds in 4 of the cells.\nIn r²SCAN the highest filled state lies 95% on O, with 37% in the two unmelted outer layers. In r²SCAN the lowest empty state lies 39% on O, 28% on Zr, 28% on Hf, with 31% in the two unmelted outer layers. A state's shares are as our DFT code divides it among the atoms, and another division would give other shares.\nEnergy to take in a cation from Ga₂O₃ (space group 12, relaxed in r²SCAN in VASP) and ZrO₂ (space group 14, relaxed in r²SCAN in VASP): +0.38 ± 0.03 eV. It includes what the fast quench leaves in the glass.\nr²SCAN's root mean square force on the melted atoms was 0.17 eV/Å before it relaxed them. The largest force left in a cell has a median of 0.10 eV/Å, and is at most 1.86.", "run_times": ["melt and quench of 2 cells with the learned potential PET-MAD, 64 runs (167 atoms): 3,161 to 8,061 s each on 4 vCPUs (AMD EPYC).", "r²SCAN relaxation in our DFT code, 128 runs (167 atoms): 102 to 1,540 s each on 16 vCPUs (AMD EPYC, Intel Xeon).", "HSE06 single point in our DFT code, 4 runs (167 atoms): 429 to 644 s each on 16 vCPUs (AMD EPYC)."]}